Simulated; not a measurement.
{"formula": "CaAu8Sn2", "space_group": "Immm", "property": "relaxed structure and formation energy", "method": {"name": "r²SCAN", "program": "dft", "known_error": "On alloys and other crystals with few anions or none in our tests, it missed measured formation enthalpies by 0.05 eV per atom and volumes by 1.5% on average. Its competing phases and elements may have used any of our builds. Put on one zero, their energies agreed within 0.13 meV per atom in nine of ten, but about one magnetic run in fifty ended in another state."}, "notes": ["The values with spin–orbit coupling rest on a further run, with no atom moved. All the others leave it out.", "The hull is built from a list of measured and predicted phases of these elements, in the same method. Most of those were relaxed by a learned potential and then loosely by DFT, which in a few left the potential's cell as it was.", "In our tests the cohesive energies of 22 transition metals missed by 0.4 eV per atom on average, and a compound carries its elements' errors in proportion.", "The states at the Fermi level are averaged over about 0.1 eV.", "A label such as Au1 counts that element's sites, in the structure's order.", "The formation energy is relative to fcc Ca, fcc Au and grey Sn.", "Our list of phases has no other structure of this formula, so none was compared.", "r²SCAN puts grey tin, the reference for Sn, about 0.1 eV per atom too far below white tin, the metal (against the real difference in Mehl et al., arXiv:2010.07168). So a metal's formation energy can be about 0.1 eV too high for each Sn atom, as our fit to measured intermetallics also finds, with a wide scatter. That changes its energy above the hull only where elemental Sn is a competing phase."], "values": {"formation_energy_eV_per_atom": -0.236, "energy_above_hull_meV_per_atom": 59, "cohesive_energy_eV_per_atom": 3.51, "band_gap_eV": 0.0, "states_at_fermi_level_per_eV_per_atom": 0.3, "unenhanced_sommerfeld_coefficient_mJ_per_K2_per_mol_of_atoms": 0.71, "density_g_per_cm3": 13.34, "volume_Å3_per_atom": 20.96, "magnetic_order": "none", "formation_energy_with_spin_orbit_eV_per_atom": -0.235, "band_gap_with_spin_orbit_eV": 0.0, "states_at_fermi_level_with_spin_orbit_per_eV_per_atom": 0.31, "dimensions_of_bonding": 3, "is_polar": false, "nearest_neighbours_Å": {"Au–Au": 2.7, "Au–Sn": 2.8, "Ca–Au": 3.13}, "neighbours": {"Ca": "14 Au (4 at 3.13, 8 at 3.20 and 2 at 3.24 Å)", "Au1": "4 Sn (2 at 2.80 and 2 at 2.96 Å), 4 Au at 3.00 Å and 1 Ca at 3.24 Å", "Au2": "5 Au (4 at 2.72 and 1 at 2.78 Å), 1 Sn at 2.82 Å and 2 Ca at 3.13 Å", "Au3": "6 Au at 2.70 to 3.00 Å, 2 Ca at 3.20 Å and 1 Sn at 3.36 Å", "Sn": "7 Au (5 at 2.80 to 2.96 and 2 at 3.36 Å)"}, "shortest_distances_of_other_pairs_Å": {"Sn–Sn": 3.67}, "lowest_mixture_of_other_formulas": [{"formula": "CaAu6", "space_group": "C2/c", "share_of_atoms": 0.636, "formation_energy_eV_per_atom": -0.388, "structure_is_from": "OQMD"}, {"formula": "AuSn", "space_group": "P6_3/mmc", "share_of_atoms": 0.364, "formation_energy_eV_per_atom": -0.13, "structure_is_from": "the Materials Project"}], "energy_above_that_mixture_meV_per_atom": 59}, "structure": {"cell": {"a": 4.525, "b": 5.605, "c": 18.184}, "sites": [["Ca", "2a", 0, 0, 0], ["Au", "4i", 0, 0, 0.1782], ["Au", "4j", 0.5, 0, 0.4235], ["Au", "8l", 0, 0.2593, 0.4004], ["Sn", "4j", 0.5, 0, 0.2687]], "relaxed_in": "r²SCAN", "before_relaxation": {"source": "a calculated one from the Alexandria database", "space_group": "C2/m", "cell": {"a": 18.305, "b": 5.522, "c": 4.828, "beta": 104.65}, "sites": [["Ca", "2a", 0, 0, 0], ["Au", "4i", 0.1747, 0, 0.1757], ["Au", "4i", 0.4178, 0, 0.9197], ["Au", "8j", 0.0927, 0.2461, 0.5911], ["Sn", "4i", 0.2565, 0, 0.7551]]}}, "notes_on_the_results": {"notes": ["DFT reaches this structure both by itself and after a learned potential has taken the relaxation's first steps. No distortion of lower symmetry was looked for, except any that an order of spins or orbitals brings, so the crystal may be unstable against one.", "The crystal's relaxation began in space group C2/m with 11 atoms in the primitive cell, and ended within 0.03 Å of the higher symmetry of space group Immm.", "No lower state came from starting with parallel spins."]}, "run_times": {"relaxation_and_ground_state": ["The learned potential PET-MAD, first guess at the structure, which DFT may not use (11 atoms): 16 s on 4 vCPUs (AMD EPYC).", "r²SCAN single point, 3 runs (11 atoms): from 26 s (36 k-points, spin-polarised) to 30 s (128 k-points, light settings) on 4 vCPUs (Intel Xeon), summing to 84 s.", "r²SCAN single point, 2 runs (11 atoms, 128 k-points, spin-polarised, light settings): 6 to 10 s each on 16 vCPUs (AMD EPYC).", "r²SCAN relaxation, 3 runs (11 atoms): from 11 s (64 k-points, 6 steps) to 45 s (160 k-points, 7 steps) on 16 vCPUs, summing to 82 s.", "r²SCAN single point with band energies (11 atoms, 224 k-points, bands at 268 k-points): 48 s on 16 vCPUs (Intel Xeon).", "r²SCAN single point with density of states (11 atoms, 90 k-points, 720-point k-mesh for the density of states): 27 s on 16 vCPUs (Intel Xeon).", "r²SCAN+SOC single point with density of states (11 atoms, 90 k-points, 720-point k-mesh for the density of states): 98 s on 16 vCPUs (Intel Xeon).", "Together these used 79 vCPU-minutes."]}}